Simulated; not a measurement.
{"molecule": "Sn(O)H", "what": "The cross section and rate for the ionisation of hydridooxotin by electrons, with its polarisability, in the gas", "formula": "HOSn", "about": "Each species is calculated as one molecule in vacuum, in its lowest form found. Molecules are chosen to fill series, and some have never been made.", "series": ["The ions of M(O)H, in the gas", "The ions of Sn(O)X, in the gas", "The ions of Sn(O)Hₙ, in the gas"], "method": {"structure": "The lowest form found of the neutral, a doublet, from starts that the learned potential OrbMol-v2 proposed. It was relaxed in ωB97X-D3(BJ), in PySCF.", "cross_section": "The binary-encounter-Bethe (BEB) model of Kim and Rudd (Phys. Rev. A 50, 3954), a formula with no fitted constant, on the binding and kinetic energies of Hartree–Fock orbitals from PySCF 2.15.1. Those are in def2-TZVP. The level with the largest share (93%) of the orbital that ωB97X-D3(BJ)'s ion lacks is moved to ωB97M-V's vertical ionisation energy, as is any that lies above that, and the others keep Hartree–Fock's energies, which are often too deep. The rates depend strongly on those levels, so they're rougher than the peak. It's the total over all the ions that a collision gives, but leaves out excitation followed by autoionisation. Orbitals of like energies are listed together. Atoms beyond Ne have that basis uncontracted, and SBKJC core potentials, after Huo and Kim (Chem. Phys. Lett. 319, 576). Ionisation from those cores is left out.", "on_G₀W₀'s_levels": "The same sum, on ωB97X-D3(BJ)'s orbitals in that basis, with their binding energies from PySCF's G₀W₀ (density-fitted, by analytic continuation), and with no level moved. Each estimates a band of the photoelectron spectrum, without spin–orbit coupling, though beyond about 20 eV a real band often breaks up into satellites. Levels that DFT puts deeper than 40 eV only keep DFT's energies, and are marked so. A level's make-up is Löwdin's, in the free atoms' orbitals. Each spin has levels of its own, which only roughly stand for the ion's multiplets.", "dipole_and_polarisability": "ωB97M-V without its VV10 term, in PySCF, with all electrons in x2c-TZVPPall and diffuse functions. The polarisability is the electronic part alone, from the dipole in small static fields."}, "checks_against_measurements": ["On 13 measured peak cross sections of main-group molecules (etchants, CO2 and halides of Si, Ga, Ge and Sn), BEB on Hartree–Fock's levels is off by a mean of 1.54 Å² (20.6%), and it misses the limits that were set beforehand (20% in values, 50% in their differences, and 85% of those with the right sign). Its mean signed error is -9.8%, and its largest is 3.71 Å². Its differences between related molecules are 38% off, and 10 of the 11 that are clearly not zero have the right sign. On those 13, BEB on G₀W₀'s levels is off by 22.7%, and misses the limits too. On 7 more (alcohols, oxides of nitrogen and C2H2), which are too few to judge, the two are off by 12.5% and 20.6%, or 16.1% and 19.5% with a rough value for SiMe4.", "The rates, and the cross sections away from the peak, aren't checked.", "On 240 measured photoelectron bands up to 20 eV, of 50 small closed-shell molecules with no metal (matched in order), G₀W₀ is off by a mean of 0.24 eV (1.6%) and at most 1.0 eV, which passes the limit of 3% that was set beforehand. On 58 measured first bands of closed shells, many with heavy atoms, G₀W₀ is off by a mean of 0.15 eV (1.3%) and at most 0.5 eV, which passes the limit of 3% that was set beforehand. Radicals' aren't checked.", "On 16 measured polarisabilities (of hydrides, halides, three metallocenes and OsO4), ωB97M-V is off by a mean of 0.31 Å³ (3.6%), which passes the limit of 6% that was set beforehand, as do its trends. It had no case like this one, so this counts as unchecked."], "doubts": ["Some of these results are doubtful; see the notes after them."], "vertical_ionisation_energy_eV": {"ωB97M-V": 9.54, "PBE0-D3(BJ)": 9.52, "r²SCAN-D4": 9.55, "B2GP-PLYP-D3(BJ)": 9.52, "CCSD(T)": 9.61}, "Hartree–Fock_orbitals_[binding_eV,kinetic_eV,electrons]": [[9.4, 13.3, 2, "moved to the ionisation energy"], [12.5, 36.7, 1], [12.7, 54.4, 1], [13.4, 35.5, 1], [14.3, 60.0, 1], [16.7, 26.5, 1], [17.0, 63.8, 1], [17.4, 33.3, 1], [31.1, 73.7, 1], [35.7, 80.5, 1], [559.8, 794.7, 2]], "BEB_cross_section_Å²": {"10 eV": 0.104, "12 eV": 0.57, "15 eV": 1.38, "20 eV": 2.71, "30 eV": 4.38, "50 eV": 5.48, "70 eV": 5.6, "100 eV": 5.31, "200 eV": 4.09, "500 eV": 2.36, "1000 eV": 1.42}, "its_peak": {"eV": 64, "Å²": 5.61}, "BEB_rate_coefficient_for_Maxwellian_electrons_m³_per_s": {"kT = 2 eV": {"value": 2.6e-16, "with_the_methods'_highest_and_lowest_ionisation_energies": [2.5e-16, 2.7e-16]}, "kT = 3 eV": {"value": 1.8e-15, "with_the_methods'_highest_and_lowest_ionisation_energies": [1.8e-15, 1.9e-15]}, "kT = 5 eV": {"value": 1e-14, "with_the_methods'_highest_and_lowest_ionisation_energies": [1e-14, 1e-14]}, "kT = 10 eV": {"value": 4.6e-14, "with_the_methods'_highest_and_lowest_ionisation_energies": [4.6e-14, 4.6e-14]}}, "on_G₀W₀'s_levels": {"G₀W₀_levels_[binding_eV,kinetic_eV,electrons,make-up]": [[9.6, 17.9, 1, "39% Sn 5p, 27% Sn 5s"], [9.7, 19.9, 1, "42% Sn 5p, 23% Sn 5s"], [10.9, 53.9, 1, "89% O 2p"], [11.5, 41.3, 1, "58% O 2p, 22% H 1s"], [11.7, 57.9, 1, "92% O 2p"], [12.0, 48.6, 1, "68% O 2p"], [13.4, 58.3, 1, "87% O 2p"], [15.4, 21.2, 1, "52% Sn 5s, 20% O 2p"], [15.8, 21.7, 1, "50% Sn 5s, 22% O 2p"], [26.9, 75.2, 1, "85% O 2s"], [29.1, 79.4, 1, "88% O 2s"], [523.3, 794.0, 2, "100% O 1s", "DFT's"]], "BEB_cross_section_Å²": {"10 eV": 0.0604, "12 eV": 0.519, "15 eV": 1.51, "20 eV": 3.06, "30 eV": 4.9, "50 eV": 6.15, "70 eV": 6.29, "100 eV": 5.97, "200 eV": 4.61, "500 eV": 2.66, "1000 eV": 1.6}, "its_peak": {"eV": 65, "Å²": 6.3}, "BEB_rate_coefficient_for_Maxwellian_electrons_m³_per_s": {"kT = 2 eV": 2.6e-16, "kT = 3 eV": 1.9e-15, "kT = 5 eV": 1.1e-14, "kT = 10 eV": 5.2e-14}, "agreement": "Its first level, at 9.62 eV, is 1% above ωB97M-V's vertical ionisation energy. Its peak is 12% above that on Hartree–Fock's levels, and its rate at kT = 3 eV is 6% above theirs."}, "in_ωB97M-V": {"dipole_moment_D": 2.93, "mean_polarisability_Å³": 7.58}, "atoms_in_ωB97X-D3(BJ)_Å": "Sn 0.000 0.000 0.000; O -1.745 -0.809 0.244; H 0.516 -1.313 -1.064", "notes_on_the_results": {"doubts": ["In ωB97M-V, Sn(O)H⁺ at the neutral's structure is a mixture of spins (⟨S²⟩ is 0.86, against 0.00 for a pure singlet), and no energy is corrected for that."]}, "run_times": ["ωB97X-D3(BJ) relaxations of a neutral species, with its vibrations, and its single points in four functionals and with spin–orbit coupling, and its ions at that structure, its Hartree–Fock orbitals and its dipole in small fields, in PySCF (3 atoms): 169 s on 4 vCPUs (AMD EPYC).", "ωB97X-D3(BJ) single points of a neutral and its cation, with the neutral's Hartree–Fock orbitals and G0W0 levels, in PySCF (3 atoms): 29 s on 4 vCPUs (Intel Xeon)."]}